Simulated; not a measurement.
{"subject": "Diffusion of Re along the coincidence interface of W(001) with TiN(001)", "series": ["Solutes and the host's own atoms diffusing along the coincidence interface of W(001) with TiN(001), in which the moving element changes", "Diffusion of Re along interfaces of W (bcc), in which the liner or cap changes"], "method": "Plane-wave PAW r²SCAN, at a cutoff of 510 eV, with no spin–orbit coupling, zero-point energy, tunnelling or entropy. The periodic cell has 143 sites and one defect, 9.0 Å from its images. Its size is fixed, as are the atoms at its second interface, 14.6 Å away through the W and 8.7 Å on the other side. The perfect crystal's cell has 128 sites, and meshes that are about as dense. A learned potential proposed the defect's forms and the hops between them, some of several atoms at once, from 4.5 Å into the W, where heights are negative, to 1.0 Å beyond the interface. The guest wasn't tried on the sites of the TiN or inside that, where it may lie lower. An optimiser of ours then relaxed on r²SCAN's forces the forms that might be lowest, and the forms and saddles of the lowest routes, aiming at 0.03 eV/Å, on 5 k-points and with a Gaussian smearing of 0.25 eV. Those runs had no spin. It passed by those of the host's hops that the potential, corrected by the case's DFT results, put about 0.3 eV or more under their route's top. For some lesser hop it found only a path that stays under the route's top, and no saddle. Hops in which atoms pass from site to site in a ring round the cell were left out. Each relaxed hop was traced from end to end, in steps that move no atom by more than about 1 Å, so a short one may have no points but its ends and its top. No frequencies were calculated. Each energy is a single point on 30 k-points, with a search for lower electronic states, extrapolated from a smearing of 0.15 eV. There the program solves a few k-points and interpolates to the rest, and the search's trials take a coarser mesh. The other methods are such single points on r²SCAN's deciding structures, on 30 k-points, scaled to their own volume of W: PBEsol (480 eV, lengths × 0.9952) and RPBE (480 eV, lengths × 1.0091). Lengths, charges and moments are r²SCAN's. A route is a chain of hops that carries Re on without end, at least partly along the named direction, and its migration barrier is its highest point over that defect's lowest form. A guest and its vacancy or extra atom travel together, within about half the cell's width, so routes on which they part are left out. Each activation energy counts from the lowest state in its own cell, so where the interface binds the mover it can have a higher one than the crystal and still carry more. An activation energy adds the cost of forming that defect from the lowest state of Re in the same cell, with the host's atoms taken from or given to the perfect crystal.", "known_errors": "In random cases without a gap, a second search, twice as hard and on another potential, changed the easiest direction's value by 0.03 eV on average (2% of the mean value), and by over 0.1 eV in 4 of 32, and the other direction's by 0.02 eV on average (1% of the mean value), and by over 0.1 eV in 3 of 32. In tests, mostly of metals' grain boundaries, a new search in a cell of about twice the area changed the easiest direction's value by 0.15 eV on average (8% of the mean value), and by over 0.1 eV in 7 of 12, and the other direction's by 0.13 eV on average (6% of the mean value), and by over 0.1 eV in 3 of 11. One ordered boundary or interface at 0 K isn't a real one, which is more disordered and has many routes.", "lab_check": "This sort missed its lab check, of activation energies along wires' interfaces. Differences between liners or caps were off by 0.39 eV, or 128% of their measured size. Real liners and caps are often amorphous, and ours are crystals.", "clean_interface": {"method": "r²SCAN", "surface_cells_of_wire_and_partner": [8, 9], "angle_between_their_shortest_lattice_vectors_deg": 45.0, "wire_strain_percent": 0, "partner_principal_strains_percent": [-0.2, -0.2], "wire_thickness_A": 14.6, "partner_thickness_A": 8.7, "wire_atoms_in_a_full_layer": 8, "wire_atoms_added_at_the_interface": -1, "wires_outer_layers": [{"atoms": 7, "spacing_from_the_partners_first_layer_A": 2.14}], "pairs_across_the_interface": {"W-N": {"shortest_A": 2.17, "within_2.8_A": {"pairs_per_nm2": 8.7, "mean_A": 2.23}}, "W-Ti": {"shortest_A": 2.57, "within_3.86_A": {"pairs_per_nm2": 39.8, "mean_A": 3.21}}}, "work_of_separation_J_m2": 2.54, "parted_face": "The faces keep the interface's own arrangement or number of atoms, so they aren't both perfect.", "work_of_adhesion_against_a_perfect_face_J_m2": 2.47, "work_of_parting_one_layer_within_the_wire_J_m2": 5.62, "found_by": "learned potentials' searches over translations and the number of the wire's atoms, with the lowest forms relaxed in r²SCAN. The orientation and termination were chosen, and the interface was kept sharp."}, "doubts": ["Some of these results are doubtful; see the notes after them."], "in_the_perfect_crystal": [{"defect": "Re on a site", "searched": {"PET-MAD": {"starts": 5, "forms": 1}, "r²SCAN": {"forms": 1}}, "forms": [{"form": "A", "Re": {"neighbours_A": {"W": [2.74, 2.74, 2.74, 2.74, 2.74, 2.74, 2.74, 2.74, 3.16, 3.16, 3.16, 3.16, 3.16, 3.16]}, "next_atom_beyond_those_A": 4.48, "Voronoi_volume_A3": 15.8, "from_the_nearest_W_site_A": 0.0, "Bader_charge_e": -0.72}, "over_the_lowest_form_eV": {"r²SCAN": 0.0}}], "lowest_form_over_the_lowest_state_of_Re_here_eV": {"r²SCAN": 0.0, "PBEsol": 0.0, "RPBE": 0.0}}, {"defect": "Re in place of W, with one W vacancy", "searched": {"PET-MAD": {"starts": 25, "forms": 5, "paths": 13}, "r²SCAN": {"forms": 2, "paths": 2}}, "forms": [{"form": "A", "Re": {"neighbours_A": {"W": [2.7, 2.7, 2.7, 2.7, 2.76, 2.76, 2.76, 2.76, 3.16, 3.16, 3.16, 3.16, 3.2]}, "next_atom_beyond_those_A": 4.43, "Voronoi_volume_A3": 16.0, "from_the_nearest_W_site_A": 0.04, "Bader_charge_e": -0.8}, "emptiest_W_site_before_it_was_emptied": {"neighbours_A": {"W": [2.74, 2.74, 2.74, 2.74, 2.74, 2.74, 2.74, 2.74, 3.17, 3.17, 3.17, 3.17, 3.17, 3.17]}, "next_atom_beyond_those_A": 4.48, "Voronoi_volume_A3": 15.9}, "nearest_atom_to_that_site_now_A": 2.71, "Re_to_that_A": 3.13, "over_the_lowest_form_eV": {"r²SCAN": 0.0}}, {"form": "B", "Re": {"neighbours_A": {"W": [2.71, 2.71, 2.71, 2.71, 2.73, 2.73, 2.74, 3.15, 3.15, 3.15, 3.17, 3.17, 3.17]}, "next_atom_beyond_those_A": 4.46, "Voronoi_volume_A3": 17.2, "from_the_nearest_W_site_A": 0.0, "Bader_charge_e": -0.63}, "emptiest_W_site_before_it_was_emptied": {"neighbours_A": {"W": [2.74, 2.74, 2.74, 2.74, 2.74, 2.74, 2.74, 2.74, 3.17, 3.17, 3.17, 3.17, 3.17, 3.17]}, "next_atom_beyond_those_A": 4.48, "Voronoi_volume_A3": 15.9}, "nearest_atom_to_that_site_now_A": 2.71, "Re_to_that_A": 2.75, "over_the_lowest_form_eV": {"r²SCAN": 0.0}}], "lowest_form_over_the_lowest_state_of_Re_here_eV": {"r²SCAN": 3.34, "PBEsol": 3.18, "RPBE": 2.97}, "main_hops": [{"hop": 1, "between_forms": ["B", "B"], "atoms_that_move_A": [["Re", 2.75]], "Re_at_the_top": {"neighbours_A": {"W": [2.65, 2.66, 2.66, 2.67, 2.67, 2.67]}, "next_atom_beyond_those_A": 3.27, "Voronoi_volume_A3": 19.3, "Bader_charge_e": -0.46}, "top_over_its_two_ends_eV": {"r²SCAN": [1.96, 1.96]}, "top_over_the_lowest_form_eV": {"r²SCAN": 1.97}}], "lowest_route_in_any_direction": {"hops_in_a_repeat": 5, "repeat_A": 2.74, "highest_hop": 1, "migration_barrier_eV": {"r²SCAN": 1.97, "PBEsol": 1.76, "RPBE": 1.7}}}, {"defect": "Re as an interstitial, or on a site beside an interstitial W atom", "not_calculated": "The learned potential put this defect's forms, and any routes that it found, over 1 eV above another's."}], "at_the_interface": [{"defect": "Re on a site", "searched": {"PET-MAD": {"starts": 39, "forms": 23}, "r²SCAN": {"forms": 8}}, "forms": [{"form": "A", "Re": {"height_A": -1.14, "neighbours_A": {"N": [2.25], "W": [2.53, 2.53, 2.79, 2.8], "Ti": [2.55]}, "next_atom_beyond_those_A": 3.04, "Voronoi_volume_A3": 15.9, "from_the_nearest_W_site_A": 0.1, "Bader_charge_e": -0.53}, "over_the_lowest_form_eV": {"r²SCAN": 0.0}}, {"form": "B", "Re": {"height_A": -1.12, "neighbours_A": {"N": [2.48, 3.0], "W": [2.57, 2.7, 2.72, 2.73, 3.04, 3.05], "Ti": [2.59, 2.67]}, "next_atom_beyond_those_A": 3.16, "Voronoi_volume_A3": 15.6, "from_the_nearest_W_site_A": 0.07, "Bader_charge_e": -0.61}, "over_the_lowest_form_eV": {"r²SCAN": 0.06}}, {"form": "C", "Re": {"height_A": -1.12, "neighbours_A": {"N": [2.22], "W": [2.56, 2.57, 2.72, 2.78], "Ti": [2.61, 2.97]}, "next_atom_beyond_those_A": 3.07, "Voronoi_volume_A3": 16.1, "from_the_nearest_W_site_A": 0.07, "Bader_charge_e": -0.55}, "over_the_lowest_form_eV": {"r²SCAN": 0.07}}], "lowest_form_over_the_lowest_state_of_Re_here_eV": {"r²SCAN": 0.0, "PBEsol": 0.0, "RPBE": 0.0}}, {"defect": "Re in place of W, with one W vacancy", "searched": {"PET-MAD": {"starts": 292, "forms": 290, "paths": 494}, "r²SCAN": {"forms": 49, "paths": 13, "further_tops_looked_at": 17}}, "forms": [{"form": "A", "Re": {"height_A": -1.09, "neighbours_A": {"N": [2.23], "W": [2.57, 2.58, 2.73, 2.81], "Ti": [2.58, 2.85]}, "next_atom_beyond_those_A": 3.04, "Voronoi_volume_A3": 16.0, "from_the_nearest_W_site_A": 0.1, "Bader_charge_e": -0.57}, "emptiest_W_site_before_it_was_emptied": {"height_A": -1.08, "neighbours_A": {"N": [2.17], "W": [2.55, 2.55], "Ti": [2.57]}, "next_atom_beyond_those_A": 2.88, "Voronoi_volume_A3": 16.2}, "nearest_atom_to_that_site_now_A": 2.26, "Re_to_that_A": 4.0, "over_the_lowest_form_eV": {"r²SCAN": 0.0}}, {"form": "B", "Re": {"height_A": -1.1, "neighbours_A": {"N": [2.16], "W": [2.58, 2.59, 2.69, 2.69], "Ti": [2.72]}, "next_atom_beyond_those_A": 3.04, "Voronoi_volume_A3": 16.1, "from_the_nearest_W_site_A": 0.09, "Bader_charge_e": -0.62}, "emptiest_W_site_before_it_was_emptied": {"height_A": -1.08, "neighbours_A": {"N": [2.17], "W": [2.55, 2.55], "Ti": [2.57]}, "next_atom_beyond_those_A": 2.88, "Voronoi_volume_A3": 16.2}, "nearest_atom_to_that_site_now_A": 1.79, "Re_to_that_A": 5.81, "host_atoms_well_off_their_sites": 1, "over_the_lowest_form_eV": {"r²SCAN": 0.01}}, {"form": "C", "Re": {"height_A": -1.08, "neighbours_A": {"N": [2.26], "W": [2.54, 2.62, 2.76, 2.78], "Ti": [2.59, 2.73]}, "next_atom_beyond_those_A": 3.05, "Voronoi_volume_A3": 15.7, "from_the_nearest_W_site_A": 0.13, "Bader_charge_e": -0.62}, "emptiest_W_site_before_it_was_emptied": {"height_A": -1.08, "neighbours_A": {"N": [2.17], "W": [2.55, 2.55], "Ti": [2.57]}, "next_atom_beyond_those_A": 2.88, "Voronoi_volume_A3": 16.2}, "nearest_atom_to_that_site_now_A": 1.87, "Re_to_that_A": 3.0, "over_the_lowest_form_eV": {"r²SCAN": 0.04}}, {"form": "D", "Re": {"height_A": -1.13, "neighbours_A": {"N": [2.18], "W": [2.55, 2.56, 2.71, 2.73], "Ti": [2.65]}, "next_atom_beyond_those_A": 3.01, "Voronoi_volume_A3": 16.2, "from_the_nearest_W_site_A": 0.1, "Bader_charge_e": -0.64}, "emptiest_W_site_before_it_was_emptied": {"height_A": -1.05, "neighbours_A": {"N": [2.38, 2.9], "W": [2.61, 2.72, 2.77, 2.79, 3.05, 3.11], "Ti": [2.62, 2.67]}, "next_atom_beyond_those_A": 3.16, "Voronoi_volume_A3": 15.7}, "nearest_atom_to_that_site_now_A": 2.47, "Re_to_that_A": 3.12, "over_the_lowest_form_eV": {"r²SCAN": 0.3}}, {"form": "E", "Re": {"height_A": -2.54, "neighbours_A": {"W": [2.58, 2.6, 2.73, 2.74, 2.74, 2.79, 2.91, 3.11, 3.15, 3.17, 3.18, 3.21]}, "next_atom_beyond_those_A": 3.69, "Voronoi_volume_A3": 17.5, "from_the_nearest_W_site_A": 0.2, "Bader_charge_e": -0.6}, "emptiest_W_site_before_it_was_emptied": {"height_A": -1.07, "neighbours_A": {"N": [2.18], "W": [2.58, 2.61, 2.76, 2.85], "Ti": [2.62, 2.94]}, "next_atom_beyond_those_A": 3.12, "Voronoi_volume_A3": 16.4}, "nearest_atom_to_that_site_now_A": 2.33, "Re_to_that_A": 3.0, "over_the_lowest_form_eV": {"r²SCAN": 0.42}}], "lowest_form_over_the_lowest_state_of_Re_here_eV": {"r²SCAN": 0.58, "PBEsol": 0.75, "RPBE": 0.47}, "main_hops": [{"hop": 1, "between_forms": ["E", "D"], "atoms_that_move_A": [["Re", 2.93], ["W", 2.37]], "Re_at_the_top": {"height_A": -1.81, "neighbours_A": {"W": [2.4, 2.5, 2.61, 2.62, 2.67, 2.95], "Ti": [2.66]}, "next_atom_beyond_those_A": 3.32, "Voronoi_volume_A3": 17.4, "Bader_charge_e": -0.82}, "top_over_its_two_ends_eV": {"r²SCAN": [2.85, 2.97]}, "top_over_the_lowest_form_eV": {"r²SCAN": 3.26}}], "lowest_route_along_[010]": {"hops_in_a_repeat": 14, "repeat_A": {"[010]": 6.34, "[-100]": 6.34}, "highest_hop": 1, "migration_barrier_eV": {"r²SCAN": 3.26, "PBEsol": 3.08, "RPBE": 2.95}}, "lowest_route_along_[-100]": {"hops_in_a_repeat": 14, "repeat_A": {"[010]": 6.34, "[-100]": 6.34}, "highest_hop": 1, "migration_barrier_eV": {"r²SCAN": 3.26, "PBEsol": 3.08, "RPBE": 2.95}}}, {"defect": "Re as an interstitial, or on a site beside an interstitial W atom", "searched": {"PET-MAD": {"starts": 335, "forms": 126, "paths": 696}, "r²SCAN": {"forms": 24, "paths": 9, "further_tops_looked_at": 32}}, "forms": [{"form": "A", "Re": {"height_A": -1.36, "neighbours_A": {"Ti": [2.49], "W": [2.56, 2.56, 2.64, 2.64, 2.81, 2.91, 2.99, 3.0], "N": [2.83]}, "next_atom_beyond_those_A": 3.19, "Voronoi_volume_A3": 15.6, "from_the_nearest_W_site_A": 2.43, "Bader_charge_e": -0.7}, "over_the_lowest_form_eV": {"r²SCAN": 0.0}}, {"form": "B", "Re": {"height_A": -1.27, "neighbours_A": {"N": [2.46], "Ti": [2.51], "W": [2.58, 2.58, 2.71, 2.71, 2.72, 2.98, 3.02, 3.02]}, "next_atom_beyond_those_A": 3.27, "Voronoi_volume_A3": 15.3, "from_the_nearest_W_site_A": 0.35, "Bader_charge_e": -0.6}, "W_atom_farthest_off_a_site": {"height_A": -1.24, "neighbours_A": {"N": [2.47], "Ti": [2.52], "W": [2.55, 2.56, 2.79, 2.8, 3.01, 3.02, 3.02], "Re": [2.72]}, "next_atom_beyond_those_A": 3.21, "Voronoi_volume_A3": 15.6, "from_the_nearest_W_site_A": 2.38}, "Re_to_that_A": 2.72, "host_atoms_well_off_their_sites": 1, "over_the_lowest_form_eV": {"r²SCAN": 0.07}}, {"form": "C", "Re": {"height_A": -1.16, "neighbours_A": {"N": [2.38], "Ti": [2.57, 2.89], "W": [2.6, 2.62, 2.7, 2.77, 2.92, 3.07]}, "next_atom_beyond_those_A": 3.15, "Voronoi_volume_A3": 15.7, "from_the_nearest_W_site_A": 0.16, "Bader_charge_e": -0.59}, "W_atom_farthest_off_a_site": {"height_A": -1.22, "neighbours_A": {"N": [2.5, 3.02], "Ti": [2.51], "W": [2.54, 2.62, 2.72, 2.73, 2.82, 3.03, 3.12], "Re": [2.92]}, "next_atom_beyond_those_A": 3.25, "Voronoi_volume_A3": 15.6, "from_the_nearest_W_site_A": 2.33}, "Re_to_that_A": 2.92, "host_atoms_well_off_their_sites": 1, "over_the_lowest_form_eV": {"r²SCAN": 0.27}}, {"form": "D", "Re": {"height_A": -1.09, "neighbours_A": {"N": [2.2]}, "next_atom_beyond_those_A": 2.64, "Voronoi_volume_A3": 16.5, "from_the_nearest_W_site_A": 0.09, "Bader_charge_e": -0.5}, "W_atom_farthest_off_a_site": {"height_A": -1.24, "neighbours_A": {"N": [2.48], "Ti": [2.52], "W": [2.56, 2.57, 2.72, 2.77, 2.77, 3.01, 3.01, 3.02]}, "next_atom_beyond_those_A": 3.19, "Voronoi_volume_A3": 15.6, "from_the_nearest_W_site_A": 2.4}, "Re_to_that_A": 3.34, "host_atoms_well_off_their_sites": 1, "over_the_lowest_form_eV": {"r²SCAN": 0.39}}, {"form": "E", "Re": {"height_A": -0.65, "neighbours_A": {"N": [1.94]}, "next_atom_beyond_those_A": 2.47, "Voronoi_volume_A3": 14.3, "from_the_nearest_W_site_A": 1.1, "Bader_charge_e": -0.42}, "W_atom_farthest_off_a_site": {"height_A": -0.65, "neighbours_A": {"N": [1.96]}, "next_atom_beyond_those_A": 2.47, "Voronoi_volume_A3": 14.3, "from_the_nearest_W_site_A": 1.54}, "Re_to_that_A": 2.52, "host_atoms_well_off_their_sites": 1, "over_the_lowest_form_eV": {"r²SCAN": 0.52}}, {"form": "F", "Re": {"height_A": -0.62, "neighbours_A": {"N": [1.94]}, "next_atom_beyond_those_A": 2.46, "Voronoi_volume_A3": 14.2, "from_the_nearest_W_site_A": 1.57, "Bader_charge_e": -0.44}, "host_atoms_well_off_their_sites": 1, "over_the_lowest_form_eV": {"r²SCAN": 0.54}}], "lowest_form_over_the_lowest_state_of_Re_here_eV": {"r²SCAN": 0.56, "PBEsol": 0.42, "RPBE": 0.55}, "main_hops": [{"hop": 1, "between_forms": ["one that isn't listed", "D"], "atoms_that_move_A": [["W", 3.45], ["Re", 2.61], ["W", 1.02]], "Re_at_the_top": {"height_A": -0.84, "neighbours_A": {"N": [2.14, 2.89], "W": [2.42, 2.58, 2.64, 2.79, 2.9], "Ti": [2.46, 2.77]}, "next_atom_beyond_those_A": 3.21, "Voronoi_volume_A3": 15.0, "Bader_charge_e": -0.38}, "top_over_the_lowest_form_eV": {"r²SCAN": 3.19}}, {"hop": 2, "between_forms": ["F", "D"], "atoms_that_move_A": [["W", 3.45], ["Re", 2.61], ["W", 1.02]], "Re_at_the_top": {"height_A": -0.84, "neighbours_A": {"N": [2.14, 2.9], "W": [2.42, 2.59, 2.64, 2.79, 2.9], "Ti": [2.46, 2.77]}, "next_atom_beyond_those_A": 3.22, "Voronoi_volume_A3": 15.0, "Bader_charge_e": -0.38}, "top_over_its_two_ends_eV": {"r²SCAN": [2.66, 2.8]}, "top_over_the_lowest_form_eV": {"r²SCAN": 3.19}}, {"hop": 3, "between_forms": ["C", "E"], "atoms_that_move_A": [["W", 2.84], ["Re", 2.78], ["W", 1.68]], "Re_at_the_top": {"height_A": -0.82, "neighbours_A": {"N": [2.12], "W": [2.42, 2.59, 2.59, 2.79], "Ti": [2.44, 2.81]}, "next_atom_beyond_those_A": 2.89, "Voronoi_volume_A3": 15.0, "Bader_charge_e": -0.38}, "top_over_its_two_ends_eV": {"r²SCAN": [2.94, 2.68]}, "top_over_the_lowest_form_eV": {"r²SCAN": 3.21}}], "lowest_route_along_[010]": {"hops_in_a_repeat": 6, "repeat_A": {"[010]": 6.34, "[-100]": 6.34}, "highest_hop": 3, "migration_barrier_eV": {"r²SCAN": 3.21, "PBEsol": 3.01, "RPBE": 2.96}}, "lowest_route_along_[-100]": {"hops_in_a_repeat": 8, "repeat_A": {"[010]": 0.0, "[-100]": 12.68}, "highest_hop": 2, "migration_barrier_eV": {"r²SCAN": 3.19, "PBEsol": 2.97, "RPBE": 2.95}}}], "result": {"in the perfect crystal": {"carried_in_r²SCAN_by": "Re in place of W, with one W vacancy", "activation_energy_eV": {"r²SCAN": 5.31, "PBEsol": 4.94, "RPBE": 4.67}}, "along [010]": {"carried_in_r²SCAN_by": "Re as an interstitial, or on a site beside an interstitial W atom", "activation_energy_eV": {"r²SCAN": 3.77, "PBEsol": 3.42, "RPBE": 3.42}}, "along [-100]": {"carried_in_r²SCAN_by": "Re as an interstitial, or on a site beside an interstitial W atom", "activation_energy_eV": {"r²SCAN": 3.75, "PBEsol": 3.39, "RPBE": 3.42}}, "segregation_energy_eV_negative_if_bound": {"r²SCAN": -0.51, "PBEsol": -0.43, "RPBE": -0.47}, "easiest_top_over_the_lowest_state_in_the_perfect_crystal_eV": {"r²SCAN": 3.25, "PBEsol": 2.96, "RPBE": 2.95}, "easiest_direction_less_the_perfect_crystal_eV": {"r²SCAN": -1.56, "PBEsol": -1.55, "RPBE": -1.25}, "agreement": "The methods agree on the sign. In r²SCAN, PBEsol and RPBE the activation energy is lower along the interface. They span 0.31 eV, or 20% of the largest.", "with_the_segregation_energy_counted": {"about": "That difference plus the segregation energy is the change in the activation energy of the flux of Re, while it's dilute and in equilibrium with the perfect crystal. A strongly bound one soon fills its sites, and then gains less.", "easiest_direction_less_the_perfect_crystal_eV": {"r²SCAN": -2.06, "PBEsol": -1.98, "RPBE": -1.72}, "agreement": "The methods agree on the sign. In r²SCAN, PBEsol and RPBE that flux has a lower activation energy along the interface. They span 0.34 eV, or 17% of the largest."}, "log10_rates": {"about": "The common logarithm of (kT/h) exp(−E/kT), per second, with that activation energy as E. The prefactor is assumed, and entropies and correlation are left out, so it may be off by a few powers of ten.", "at_100_C": {"easiest direction": {"r²SCAN": -37.8, "PBEsol": -32.9, "RPBE": -33.3, "spread": 4.9}, "perfect crystal": {"r²SCAN": -58.8, "PBEsol": -53.8, "RPBE": -50.2, "spread": 8.6}}, "at_400_C": {"easiest direction": {"r²SCAN": -14.9, "PBEsol": -12.2, "RPBE": -12.5, "spread": 2.7}, "perfect crystal": {"r²SCAN": -26.6, "PBEsol": -23.8, "RPBE": -21.8, "spread": 4.8}}}}, "structures": {"of": "Re as an interstitial, or on a site beside an interstitial W atom, at the interface, relaxed in r²SCAN", "cell_A": [[6.3378, 6.3378, 0.0], [-6.3378, 6.3378, 0.0], [-0.3245, -0.1591, 23.2528]], "interface_at_z_A": 11.63, "symbols": "Ti N Ti N Ti N Ti N Ti N Ti N Ti N Ti N Ti N W W W W W W W W Ti N Ti N Ti N Ti N Ti N Ti N Ti N Ti N Ti N Ti N Ti N Ti N Ti N Ti N Ti N Ti N Ti N Ti N Ti N Ti N Ti N Ti N Ti N Ti N Ti N Ti N Ti N W W W W W W W W W W W W W W W W W W W W W W W W W W W W W W W W W W W W W W W W W W W W W W W W W W W W W W W W W W W W W W W Re", "lowest_form_A": [[6.41, -4.27, 19.05], [-0.03, -0.02, 19.1], [2.07, -0.14, 19.0], [2.14, -2.21, 19.09], [4.22, -2.2, 18.96], [4.22, -4.28, 18.87], [10.56, -0.16, 19.13], [4.22, 4.1, 19.36], [6.41, 4.2, 19.0], [6.3, 1.95, 19.12], [8.38, 2.06, 19.04], [8.47, -0.02, 19.1], [8.36, -2.13, 18.97], [2.14, 1.96, 19.13], [4.22, 2.05, 19.14], [4.22, -0.14, 18.91], [6.37, -0.15, 19.0], [6.3, -2.21, 19.07], [5.82, -5.66, 21.23], [5.84, -2.35, 21.23], [2.57, -2.35, 21.23], [2.66, 0.99, 21.28], [9.19, -2.43, 21.35], [8.93, 0.67, 21.23], [5.76, 1.0, 21.26], [5.55, 3.93, 21.37], [6.41, 2.08, 12.77], [6.34, -0.02, 12.64], [8.42, -0.14, 12.73], [8.52, -2.21, 12.67], [4.28, 4.13, 12.81], [4.26, 2.06, 12.88], [4.27, -0.15, 12.65], [4.2, -2.2, 12.51], [6.42, -2.21, 12.7], [6.35, -4.39, 12.64], [2.09, 2.06, 12.73], [2.18, -0.03, 12.68], [2.08, -2.21, 12.77], [8.52, 1.95, 12.68], [4.27, -4.26, 12.64], [10.6, -0.14, 12.88], [0.07, -0.15, 12.77], [6.35, 4.13, 12.7], [6.34, -0.08, 14.78], [6.36, -2.2, 14.79], [8.48, -2.2, 14.85], [2.12, 2.02, 14.84], [4.23, 1.98, 14.81], [4.25, -0.11, 14.78], [4.24, -2.21, 14.74], [4.25, -4.3, 14.78], [6.34, -4.33, 14.77], [0.02, -0.09, 14.85], [2.17, -0.07, 14.8], [2.13, -2.2, 14.82], [8.51, 2.0, 14.79], [8.46, -0.09, 14.84], [10.57, -0.05, 14.8], [4.24, 4.13, 14.89], [6.34, 4.13, 14.87], [6.36, 2.02, 14.86], [6.33, -2.22, 16.9], [6.36, -4.32, 16.92], [2.15, 2.02, 16.99], [2.12, -0.09, 16.92], [4.23, -0.04, 16.96], [4.23, -2.2, 16.88], [4.24, -4.35, 16.97], [10.57, -0.11, 16.98], [-0.02, -0.06, 16.97], [6.34, 4.13, 16.96], [2.13, -2.22, 16.91], [8.45, 2.02, 16.93], [8.48, -0.06, 16.97], [8.46, -2.2, 16.94], [4.23, 4.12, 17.03], [4.23, 2.04, 16.99], [6.31, 2.01, 16.99], [6.34, -0.09, 16.91], [7.34, -3.94, 22.75], [7.35, -0.78, 22.74], [4.2, -0.77, 22.72], [4.19, 2.37, 22.89], [10.53, -0.75, 22.83], [4.19, -3.95, 22.71], [7.38, 2.4, 22.76], [1.04, -0.79, 22.74], [9.24, -2.2, 1.14], [9.25, 0.98, 1.11], [6.1, 0.95, 1.12], [6.1, 4.14, 1.14], [6.09, -5.36, 1.12], [6.08, -2.2, 1.1], [2.93, -2.2, 1.1], [2.91, 0.95, 1.12], [10.83, -0.61, 2.7], [4.49, -3.78, 2.66], [7.67, 2.55, 2.68], [1.33, -0.62, 2.68], [7.66, -3.79, 2.68], [7.66, -0.62, 2.68], [4.49, -0.62, 2.66], [4.49, 2.55, 2.72], [9.23, 0.97, 4.26], [2.9, -2.2, 4.25], [6.07, 4.14, 4.27], [6.06, -5.37, 4.26], [6.07, -2.2, 4.25], [6.07, 0.97, 4.26], [2.9, 0.97, 4.26], [9.24, -2.2, 4.27], [4.47, -3.79, 5.82], [4.47, -0.61, 5.82], [1.3, -0.62, 5.85], [7.64, -3.79, 5.84], [7.64, -0.62, 5.84], [7.63, 2.55, 5.85], [4.47, 2.56, 5.87], [10.81, -0.62, 5.86], [6.06, -2.2, 7.36], [6.05, 0.98, 7.41], [2.87, 0.98, 7.41], [9.22, -2.2, 7.42], [9.21, 0.96, 7.41], [2.86, -2.2, 7.39], [6.03, 4.14, 7.43], [6.05, -5.39, 7.41], [7.63, -0.61, 9.02], [7.6, 2.57, 9.04], [4.44, 2.54, 9.07], [10.78, -0.61, 9.07], [4.44, -3.81, 8.93], [4.44, -0.59, 8.93], [1.26, -0.63, 9.04], [7.63, -3.79, 9.02], [9.17, 1.12, 10.54], [3.11, -2.2, 10.44], [6.05, 4.14, 10.54], [6.0, -5.18, 10.55], [5.99, 0.78, 10.54], [2.83, 0.82, 10.54], [9.1, -2.2, 10.56], [5.92, -2.2, 10.26]], "top_of_the_easiest_route_A": [[6.41, -4.27, 19.05], [-0.03, -0.02, 19.1], [2.07, -0.14, 19.0], [2.14, -2.21, 19.09], [4.22, -2.2, 18.96], [4.22, -4.28, 18.87], [10.56, -0.16, 19.13], [4.22, 4.1, 19.36], [6.41, 4.2, 19.0], [6.3, 1.95, 19.12], [8.38, 2.06, 19.04], [8.47, -0.02, 19.1], [8.36, -2.13, 18.97], [2.14, 1.96, 19.13], [4.22, 2.05, 19.14], [4.22, -0.14, 18.91], [6.37, -0.15, 19.0], [6.3, -2.21, 19.07], [5.82, -5.66, 21.23], [5.84, -2.35, 21.23], [2.57, -2.35, 21.23], [2.66, 0.99, 21.28], [9.19, -2.43, 21.35], [8.93, 0.67, 21.23], [5.76, 1.0, 21.26], [5.55, 3.93, 21.37], [6.19, 2.17, 12.77], [6.18, 0.06, 12.66], [8.23, 0.0, 12.8], [8.25, -2.09, 12.79], [4.13, 4.39, 12.8], [4.06, 2.22, 12.71], [4.16, -0.13, 12.73], [4.04, -2.19, 12.59], [6.08, -2.16, 12.78], [6.19, -4.32, 12.63], [1.93, 2.1, 12.75], [2.06, 0.03, 12.68], [1.95, -2.08, 12.79], [8.28, 2.12, 12.87], [4.12, -4.25, 12.72], [10.33, 0.04, 12.63], [-0.16, -0.07, 12.8], [6.23, 4.23, 12.7], [6.23, -0.01, 14.81], [6.24, -2.15, 14.84], [8.34, -2.15, 14.82], [2.01, 2.08, 14.84], [4.09, 2.1, 14.75], [4.12, -0.02, 14.81], [4.12, -2.16, 14.78], [4.13, -4.26, 14.81], [6.26, -4.29, 14.78], [-0.09, -0.03, 14.85], [2.05, 0.0, 14.81], [2.02, -2.14, 14.84], [8.36, 2.08, 14.84], [8.35, -0.03, 14.86], [10.44, -0.01, 14.8], [4.12, 4.2, 14.88], [6.23, 4.19, 14.87], [6.22, 2.09, 14.86], [6.27, -2.2, 16.91], [6.3, -4.29, 16.93], [2.1, 2.05, 16.99], [2.06, -0.06, 16.93], [4.19, -0.02, 16.95], [4.17, -2.18, 16.9], [4.19, -4.32, 16.96], [10.51, -0.08, 16.96], [-0.08, -0.03, 16.96], [6.28, 4.16, 16.95], [2.08, -2.18, 16.94], [8.38, 2.05, 16.96], [8.43, -0.03, 16.97], [8.4, -2.17, 16.94], [4.18, 4.16, 17.02], [4.18, 2.07, 16.97], [6.24, 2.04, 17.0], [6.29, -0.06, 16.92], [7.4, -3.97, 22.76], [7.42, -0.82, 22.73], [4.26, -0.8, 22.71], [4.25, 2.33, 22.88], [10.58, -0.77, 22.83], [4.25, -3.98, 22.71], [7.44, 2.36, 22.75], [1.09, -0.81, 22.73], [9.36, -2.26, 1.14], [9.37, 0.92, 1.11], [6.21, 0.89, 1.11], [6.22, 4.08, 1.13], [6.21, -5.42, 1.11], [6.19, -2.26, 1.1], [3.05, -2.26, 1.09], [3.03, 0.88, 1.12], [11.0, -0.7, 2.69], [4.66, -3.87, 2.66], [7.84, 2.46, 2.68], [1.49, -0.71, 2.67], [7.82, -3.88, 2.67], [7.83, -0.71, 2.66], [4.66, -0.71, 2.66], [4.66, 2.45, 2.7], [9.46, 0.85, 4.25], [3.12, -2.32, 4.25], [6.29, 4.02, 4.26], [6.28, -5.48, 4.26], [6.29, -2.32, 4.25], [6.29, 0.85, 4.24], [3.11, 0.84, 4.25], [9.46, -2.33, 4.26], [4.75, -3.92, 5.82], [4.75, -0.78, 5.83], [1.56, -0.77, 5.83], [7.92, -3.94, 5.81], [7.93, -0.76, 5.79], [7.92, 2.41, 5.83], [4.75, 2.39, 5.82], [11.09, -0.77, 5.84], [6.39, -2.36, 7.42], [6.39, 0.77, 7.36], [3.19, 0.74, 7.39], [9.58, -2.38, 7.4], [9.56, 0.83, 7.39], [3.19, -2.37, 7.41], [6.36, 3.95, 7.4], [6.34, -5.54, 7.41], [8.06, -0.73, 8.84], [7.99, 2.35, 9.05], [4.87, 2.23, 8.89], [11.16, -0.82, 9.06], [4.82, -3.93, 8.99], [4.81, -0.85, 9.05], [1.56, -0.84, 8.97], [8.03, -3.98, 8.92], [9.63, 0.64, 10.55], [3.36, -2.46, 10.54], [6.39, 3.94, 10.54], [6.43, -5.15, 10.55], [6.42, 0.62, 10.54], [2.93, 0.54, 10.55], [7.62, -2.18, 10.77], [3.64, 3.07, 10.78]]}, "notes_on_the_results": {"doubts": ["For Re as an interstitial, or on a site beside an interstitial W atom, at the interface: at its highest point in either direction the two sides have sheared by 0.4 Å, which one defect couldn't do to a wide interface, so that barrier may depend on the cell's width.", "For Re as an interstitial, or on a site beside an interstitial W atom, at the interface: its highest hop along [010] moves 3 atoms at once, by 7.3 Å in all, in a cell only 9.0 Å wide, so its barrier may depend on that width.", "For Re as an interstitial, or on a site beside an interstitial W atom, at the interface: its highest hop along [-100] moves 3 atoms at once, by 7.1 Å in all, in a cell only 9.0 Å wide, so its barrier may depend on that width."]}, "run_times": ["search for forms and paths on the learned potential PET-MAD, 30 runs (127 to 144 atoms): 3 to 2,259 s each on 8 vCPUs (AMD EPYC, Intel Xeon).", "search for forms and paths on the learned potential PET-MAD, 2 runs (142 to 144 atoms): 4,391 to 5,103 s each on 16 vCPUs (AMD EPYC, Intel Xeon).", "force constants on the learned potential PET-MAD, from which DFT's optimiser starts, 25 runs (142 to 144 atoms): 39 to 400 s each on 8 vCPUs (AMD EPYC, Intel Xeon).", "r²SCAN relaxations of forms, paths and saddles in the DFT code, 34 runs (142 to 144 atoms): 12 to 467 s each on one H100.", "r²SCAN single point, with a search for lower electronic states, in the DFT code, 22 runs (127 to 144 atoms): 35 to 62 s each on one H100.", "PBEsol stresses of the perfect crystal, for its lattice, in the DFT code (1 atoms): 4 s on 16 vCPUs (AMD EPYC).", "PBEsol single point, with a search for lower electronic states, in the DFT code, 13 runs (127 to 144 atoms): 16 to 32 s each on one H100.", "RPBE stresses of the perfect crystal, for its lattice, in the DFT code (1 atoms): 5 s on 16 vCPUs (AMD EPYC).", "RPBE single point, with a search for lower electronic states, in the DFT code, 13 runs (127 to 144 atoms): 15 to 32 s each on one H100.", "r²SCAN single point, with a search for lower electronic states, in the DFT code, 2 runs (128 to 143 atoms): 710 to 775 s each on 16 vCPUs (Intel Xeon).", "PBEsol single point, with a search for lower electronic states, in the DFT code, 2 runs (128 to 143 atoms): 151 to 383 s each on 16 vCPUs (Intel Xeon).", "RPBE single point, with a search for lower electronic states, in the DFT code, 2 runs (128 to 143 atoms): 161 to 358 s each on 16 vCPUs (AMD EPYC 9R45, Intel Xeon).", "r²SCAN relaxations of forms, paths and saddles in the DFT code, 5 runs (127 to 128 atoms): 393 to 1,281 s each on 8 vCPUs (AMD EPYC 9755)."]}